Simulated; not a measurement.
{"formula": "Ba2SrSn2", "space_group": "P4/mbm", "property": "orbital make-up of the electronic states", "method": {"name": "r²SCAN, with Löwdin's projections of the states", "program": "our DFT code", "known_error": "In our tests on 61 crystals, our DFT code and VASP agreed within 0.05 eV on a centre and 1 point on a share nine times in ten, but another choice of orbitals often changes a share by 10 to 60% of itself, and typically moves a centre by 0.1 eV, or by 0.3 for an early metal's d and 0.7 for a metal's p."}, "notes": ["Our DFT code projects the states on free atoms' orbitals, made orthogonal by Löwdin's method, and our own script averages over energy, so counts and shares are approximate.", "A shell's centre is the mean energy of the middle 80% of its filled states, over all its element's atoms, and its marks are the means around their 10% and 90% points. Its count includes its share of the bonds, so a formally empty shell has one too.", "Energies are from the Fermi level, and states are counted down to −17 eV. A shell may have gaps between its marks, so its centre is a mean and needn't be a level. Weight in a distant band can pull a mark far out, and the centre too.", "Densities of states are of both spins, and are converged to about 5%, except beside narrow peaks and in dips. Those at the Fermi level are averaged over about 0.1 eV, so beside a steep edge they take in its tail.", "The rest of the states lies in shells that aren't named, such as most elements' outer s, or in no orbital, as between the atoms. Most metals' empty p shells aren't projected on, so their neighbours' counts and shares take in part of that weight.", "The empty d shells of Ba and Sr are projected on for the shares, and not for the counts.", "The d shells of Ba and Sr are wide enough to take in part of the neighbours' states, so their weight at the Fermi level can be too high.", "These states are calculated without spin–orbit coupling, which would split Ba 5p and Sn 5p."], "caution": "The crystal's structure or ground state is in some doubt; see the notes after the results.", "structure": {"cell": {"a": 8.946, "c": 5.184}, "sites": [["Ba", "4g", 0.1724, 0.6724, 0], ["Sr", "2b", 0, 0, 0.5], ["Sn", "4h", 0.3842, 0.8842, 0.5]], "relaxed_in": "r²SCAN", "starting_structure": "a calculated one from the Alexandria database"}, "values": {"filled_shells": {"Ba 5p": {"electrons_per_atom": 6.0, "centre_eV": -13.79, "lower_mark_eV": -13.9, "upper_mark_eV": -13.6}, "Sn 5s": {"electrons_per_atom": 1.7, "centre_eV": -6.49, "lower_mark_eV": -7.5, "upper_mark_eV": -4.8}, "Sn 5p": {"electrons_per_atom": 3.8, "centre_eV": -1.07, "lower_mark_eV": -3.2, "upper_mark_eV": -0.2}}, "states_at_the_fermi_level_per_eV_per_atom": 0.84, "mean_states_per_eV_per_atom_in_ranges_from_the_fermi_level": {"−1.5 to 0 eV": 0.96, "−0.3 to 0 eV": 1.08, "0 to 0.3 eV": 0.6, "0 to 1.5 eV": 0.54}, "shares_at_the_fermi_level_percent": {"Sn 5p": 46, "Ba 5d": 33, "Sr 4d": 13, "the rest": 8}, "states_at_the_fermi_level_per_eV_per_atom_of_its_element": {"Ba 5d": 0.69, "Sr 4d": 0.55, "Sn 5s": 0.007, "Sn 5p": 0.95}}, "ground_state": {"method": "r²SCAN", "program": "our DFT code", "energy_above_hull_meV_per_atom": 93, "magnetic_order": "ferromagnetic", "kind_of_order_is_decided_in_this_method": false}, "notes_on_the_results": {"notes": ["Within 1.5 eV of the Fermi level the density of states, per eV and atom and averaged over about 0.1 eV, is highest (1.14) at +1.35 eV. Within 1.5 eV of the Fermi level it is lowest (0.18) at +0.50 eV.", "The remaining notes are on the crystal's structure and ground state.", "The magnetic order is undecided, since a rougher run with opposed spins, which are slight within the atomic spheres, ended near or below parallel spins and wasn't followed up. DFT often gives a metal weak moments that the real one lacks, so this one's may not be real."]}, "run_times": {"this_property": ["Our DFT code, r²SCAN single point with density of states, 2 runs (10 atoms, 112 k-points, 832-point k-mesh for the density of states, spin-polarised): 59 to 73 s each on 16 vCPUs (AMD EPYC).", "Of these, the runs added for the analysis of the shells (methods run: r²SCAN) used 19 vCPU-minutes.", "Of these, the runs added for the analysis of the Fermi level (methods run: r²SCAN) used 16 vCPU-minutes.", "A calculation may also rest on runs that weren't added for it."]}}